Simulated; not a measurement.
{"material": "amorphous Sn₄₈Zn₃₄W₁₈ oxide", "nominal_atomic_percent": {"O": 64.79, "Sn": 16.9, "W": 6.34, "Zn": 11.97}, "how_its_cells_were_made": "The learned potential PET-MAD-S 1.6 cooled 6 melts of about 100 atoms (starting temperature 3100 to 3900 K) at 67 to 86 K/ps, with its pressure corrected to DFT's, to 45% of their starting temperature, and then to 300 K in a few ps. VASP, in r²SCAN+rVV10 without spin, then relaxed each glass's atoms and volume at 0 K. Springs kept the hot anions from pairing. So fast a quench leaves more disorder than a real glass has, and the composition may really crystallise or unmix.", "cells": 6, "density": {"method": "The volume that VASP's r²SCAN+rVV10 gave after the learned potential's quench.", "known_error": "It was 4% from the measured density (root mean square) in 45 oxide glasses and dense films.", "g_per_cm3": 6.41}, "thermal_conductivity": {"method": "Calculated by the harmonic theory of Allen and Feldman, in r²SCAN+rVV10 without spin, by our plane-wave PAW DFT code. That relaxed each cell's atoms again at its volume, to 0.003 eV/Å, and found its force constants by perturbation theory, at 500 eV and Γ. They were interpolated to 4×4×4 wavevectors, with the long-ranged forces of the Born charges. A mode's diffusivity sums its couplings to the others by the heat flux, and we gave that sum's delta function a Gaussian's standard deviation of 1 to 1.1 meV, which is four spacings of the lower half of the modes. The modes have Bose–Einstein statistics, and the structure is frozen at every temperature. Anharmonicity, the long free paths of sound waves, any electrons' heat and a film's interfaces are left out.", "known_error": "It usually reads low, and it failed its check on films. For about 55 bulk oxide glasses at room temperature, it gave a median 0.8 of the measured value, and 0.65 to 1.1 for eight in ten. About a quarter of those were measured as diffusivities, which we multiplied by our own heat capacities. For 19 oxide and nitride films the median was 0.8 too, but that range was 0.5 to 1.6, and it predicted the changes between one laboratory's films no better than assuming none. In–Zn and In–Ga–Zn oxides read 0.45 to 0.75, and no oxide of Hf or Zr could be checked. Other temperatures are nearly unchecked, and the cold values can be much lower still, as Si₃N₄'s was at 100 K.", "numerical_tests": "In tests on three to fourteen oxide cells each, other k-points, a higher cutoff or HSE06 moved the value at 300 K by under 2%. Twice the atoms moved Al₂O₃'s by 2%, and SiO₂'s by −1 ± 8%. VASP's force constants, with our own sum, agreed within 3% in two cells.", "at_300_k_w_per_m_k": 0.697, "its_standard_error_over_the_cells": 0.03, "by_cell_at_300_k_w_per_m_k": {"1": 0.734, "2": 0.706, "3": 0.652, "4": 0.657, "5": 0.637, "6": 0.798}, "thermal_diffusivity_at_300_k_mm2_per_s": 0.287, "by_temperature_w_per_m_k": {"100 K": 0.397, "150 K": 0.519, "200 K": 0.601, "250 K": 0.657, "300 K": 0.697, "400 K": 0.747, "500 K": 0.775, "600 K": 0.791}}, "minimum_thermal_conductivity": {"method": "Cahill and Pohl's formula, for comparison, with the speeds of sound from Voigt's averages of VASP's r²SCAN+rVV10 elastic constants. For those a learned potential proposed how the ions follow a strain.", "known_error": "For about 75 oxides and nitrides, the value at 300 K was a median 1.0 times the measured one, and 0.7 to 1.6 for eight in ten. Such cells' Young's moduli average about a fifth under the measured ones, so the speeds are probably a tenth low.", "longitudinal_and_transverse_speeds_km_per_s": [4.54, 2.37], "at_300_k_w_per_m_k": 0.85, "at_high_temperature_w_per_m_k": 0.94}, "thermodynamics": {"method": "Our harmonic sums over the same r²SCAN+rVV10 modes of our DFT code, at constant volume.", "known_error": "They weren't checked against measurements. They leave out anharmonicity, expansion, the glass transition and the configurational entropy.", "heat_capacity_j_per_g_k": {"100 K": 0.17, "150 K": 0.245, "200 K": 0.303, "250 K": 0.346, "300 K": 0.378, "400 K": 0.42, "500 K": 0.445, "600 K": 0.46}, "vibrational_entropy_at_300_k_j_per_k_and_mole_of_atoms": 21.1, "zero_point_energy_mev_per_atom": 67.8}, "vibrations": {"method": "Our sums over the same harmonic r²SCAN+rVV10 modes and Allen–Feldman diffusivities of our DFT code, with the cells pooled. A participation ratio is 1 where all atoms share a mode's energy equally.", "known_error": "They weren't checked against measurements. In four cells of various glasses, VASP's wavenumbers agreed within about 5 cm⁻¹ (root mean square). So small a cell describes the lowest band poorly, and overstates a localised mode's participation ratio.", "columns": ["per cent of the modes", "their mean diffusivity in mm²/s", "per cent of the conductivity at 300 K", "their mean participation ratio at Γ", "per cent of the infrared intensity at Γ, by the Born charges of every cell"], "by_wavenumber_per_cm": {"0 to 100": [11.2, 0.48, 24.6, 0.26, 1.2], "100 to 200": [20.1, 0.357, 31.7, 0.36, 6.2], "200 to 300": [16.7, 0.269, 18.5, 0.39, 11.8], "300 to 400": [12.5, 0.188, 8.7, 0.29, 14.5], "400 to 500": [11.2, 0.19, 6.7, 0.22, 17.5], "500 to 600": [9.2, 0.188, 4.6, 0.18, 14.9], "600 to 700": [8.1, 0.18, 3.2, 0.16, 14.1], "700 to 800": [5.9, 0.144, 1.5, 0.11, 9.6], "800 to 900": [2.6, 0.118, 0.4, 0.06, 6.4], "900 to 1000": [1.9, 0.039, 0.1, 0.04, 3.5], "1000 to 1100": [0.4, 0.006, 0.0, 0.02, 0.3]}}, "dielectric_response": {"method": "Perturbation theory in r²SCAN+rVV10 by our DFT code, on a shifted 2×2×2 mesh, with the ions' part from the harmonic modes at Γ. One soft mode can dominate that part in a cell, so these are medians over every cell.", "known_error": "These weren't themselves checked against measurements. In 356 oxide cells both constants were a median 2% above those of a method in VASP, whose static constant erred by about 25% against measured oxides. That one was 1.6 to 1.8 times too high for five of nine films with much La or Zr, and only 0.4 to 0.6 of the four highest measured constants, those of Nb₂O₅, SrTa₂O₆, LaLuO₃ and a bismuth borate.", "electronic_dielectric_constant": 4.1, "static_dielectric_constant": 14.8, "mean_born_charges_e": {"O": -2.03, "Sn": 4.11, "W": 5.47, "Zn": 2.29}}, "run_times": ["r²SCAN+rVV10 relaxation, perturbation theory with a field and Allen–Feldman sums in our DFT code, 6 runs (99 to 103 atoms): 549 to 814 s each on 16 vCPUs (AMD EPYC)."]}